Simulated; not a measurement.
{"formula": "Ca4RhSn8", "space_group": "Pmm2", "property": "Bader charges", "method": {"name": "r²SCAN, with Bader's analysis of the density", "program": "our DFT code", "known_error": "In our tests on over 100 crystals, our DFT code's and VASP's mean charges of an element differed by 0.01 e in the median, and by about 0.3 e at most, in perchlorates, where our DFT code's match a calculation with all the electrons."}, "notes": ["Sites are numbered by element in the order of the structure's list, and are given only where an element's atoms differ by 0.05 e or more.", "A Bader charge is not an oxidation state: in a salt it's usually smaller, and in an alloy it also counts how the atoms share the space.", "Our own script averages the atoms' charges, and gives any maximum of the density on a bond between two like atoms of a non-metal or metalloid to those atoms.", "Electrons between the atoms, as in an electride, count as an atom's unless the density has a maximum there.", "The values leave out spin–orbit coupling."], "structure": {"cell": {"a": 4.524, "b": 4.676, "c": 16.388}, "sites": [["Ca", "1a", 0, 0, 0], ["Ca", "1b", 0, 0.5, 0.4814], ["Ca", "1c", 0.5, 0, 0.1755], ["Ca", "1d", 0.5, 0.5, 0.6938], ["Rh", "1a", 0, 0, 0.7893], ["Sn", "1a", 0, 0, 0.333], ["Sn", "1a", 0, 0, 0.6319], ["Sn", "1b", 0, 0.5, 0.1537], ["Sn", "1b", 0, 0.5, 0.8621], ["Sn", "1c", 0.5, 0, 0.5188], ["Sn", "1c", 0.5, 0, 0.8611], ["Sn", "1d", 0.5, 0.5, 0.0166], ["Sn", "1d", 0.5, 0.5, 0.3167]], "relaxed_in": "r²SCAN", "starting_structure": "a calculated one from the Alexandria database"}, "values": {"mean_charges_e": {"Ca": 1.35, "Rh": -1.14, "Sn": -0.53}, "charges_of_unlike_sites_e": {"Ca1": 1.29, "Ca2": 1.36, "Ca3": 1.32, "Ca4": 1.43, "Sn1": -0.43, "Sn2": -0.77, "Sn3": -0.9, "Sn4": -0.08, "Sn5": -0.82, "Sn6": 0.0, "Sn7": -0.82, "Sn8": -0.45}, "mean_basin_volumes_Å3": {"Ca": 15.0, "Rh": 24.4, "Sn": 32.8}}, "ground_state": {"method": "r²SCAN", "program": "our DFT code", "energy_above_hull_meV_per_atom": 104, "magnetic_order": "none"}, "run_times": {"this_property": ["Our DFT code, r²SCAN single point with Bader charges (13 atoms, 256 k-points): 18 s on 16 vCPUs (AMD EPYC)."]}}